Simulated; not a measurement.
{"formula": "SrCeN2", "space_group": "R-3m", "property": "refractive index and optical absorption", "method": {"name": "r²SCAN by independent particles, moved to HSE06's gap, without excitons, local fields, phonons or spin–orbit coupling", "program": "dft", "known_error": "In our tests on 54 crystals with direct gaps over 1.2 eV, it missed the refractive index measured below the gap by 3% on average, while Abbe numbers were about a quarter too high, and absorption near the edge was often only half the measured."}, "notes": ["r²SCAN misplaces the f levels of Ce, so the transitions from or to them are unreliable.", "The onsets share the error of HSE06's gap. In our three tests on gaps that end in an empty f level, HSE06 without spin–orbit coupling lay 0 to 1.1 eV above the measured optical gap.", "Coordinates of k are in the reciprocal axes of the conventional cell.", "The remaining notes are on the crystal's structure and ground state.", "The gap in r²SCAN is typically 20 to 30% too narrow, by our tests."], "caution": "Some of these results are doubtful; see the notes after them.", "structure": {"cell": {"a": 3.638, "c": 17.948}, "sites": [["Sr", "3a", 0, 0, 0], ["Ce", "3b", 0, 0, 0.5], ["N", "6c", 0, 0, 0.2357]], "relaxed_in": "r²SCAN", "starting_structure": "a measured one from the Crystallography Open Database"}, "values": {"refractive_index_at_long_wavelengths": 2.75, "electronic_permittivity": 7.56, "refractive_index_at_589_nm": 3.36, "refractive_index_at_589_nm_by_polarisation": {"across c": 3.53, "along c": 2.99}, "birefringence_at_long_wavelengths": 0.247, "birefringence_at_589_nm": 0.543, "abbe_number": null, "onset_of_direct_absorption_at_1_per_μm_eV": 2.15, "onset_above_band_gap_eV": 0.04, "onset_of_direct_absorption_at_10_per_μm_eV": 2.39, "direct_absorption_at_589_nm_per_μm": 0, "efficiency_of_an_ideal_solar_cell_0.5_μm_thick_by_direct_absorption_percent": 19.4}, "ground_state": {"method": "r²SCAN", "program": "dft", "energy_above_hull_meV_per_atom": 0, "magnetic_order": "none"}, "notes_on_the_results": {"notes": ["Every transition is moved up by 0.59 eV, which makes the least direct gap 2.12 eV, as in HSE06. That is also its band gap.", "The transition across r²SCAN's least direct gap, at the zone-boundary point k = (0, 0.5, 1), is weak: its Kane energy 2|p|²/m is 0.01 eV, as a mean over polarisations. No transition at that point up to 3.0 eV higher has a mean Kane energy of 1 eV.", "Some polarisation reaches 1 per μm at 2.14 eV, and at 2.32 eV all of them do, a spread of 0.18 eV. By axis, it is first reached at 2.14 eV across c and 2.32 eV along c.", "Up to 9 eV, the mean ε₂, smoothed, has peaks of 9.0 at 2.8 eV and 8.4 at 3.9 eV.", "The mean index rises by 0.5909 from 656 to 486 nm, for an Abbe number of 4.0, which doesn't count, since the crystal absorbs at or near those wavelengths.", "Sunlight (AM1.5G) offers 12.2 mA/cm² above the band gap of 2.12 eV, of which a film 500 nm thick on a mirror, with no reflection at its front, absorbs 11.6. With only the radiative loss of a perfect absorber with that gap, a film's efficiency would be 19.4%.", "Spin–orbit coupling, which is left out, narrows the least direct gap by 0.08 eV, and may move the onsets by as much. The absorption at 589 nm could then be much stronger."]}, "run_times": {"this_property": ["HSE06 single point with band energies (4 atoms, 256 k-points, bands at 2 k-points): 46 s on 16 vCPUs (AMD EPYC).", "r²SCAN single point with independent-particle optics, 2 runs (4 atoms, 256 k-points): 6 s (1 k-point for the optics, 24 empty bands) and 59 s (32 empty bands) on 4 vCPUs.", "Together these used 17 vCPU-minutes."]}}